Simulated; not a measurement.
{"formula": "LiAuPo", "space_group": "F-43m", "property": "band gap", "method": {"name": "HSE06, without phonons or spin–orbit coupling, but for the values that name the coupling", "program": "dft", "known_error": "In our tests HSE06 closed several narrow gaps, of up to 0.3 eV, and an optical one of 0.75 eV. A zero can also be false where the real crystal has a lower symmetry."}, "notes": ["The calculation keeps the crystal's symmetry, so it could miss a gap that needs orbitals or charges to order, or atoms to pair.", "The remaining notes are on the crystal's structure and ground state.", "Rough estimates, from structures that learned potentials relaxed, put some other structures of this formula higher, and DFT didn't calculate them.", "Nearly all the compounds of Po from which the hull is built are copies of like elements' compounds, so a missing competing phase is likelier than usual."], "structure": {"cell": {"a": 6.631}, "sites": [["Li", "4a", 0, 0, 0], ["Au", "4c", 0.25, 0.25, 0.25], ["Po", "4b", 0.5, 0.5, 0.5]], "relaxed_in": "r²SCAN", "starting_structure": "a guess, made by putting other elements into another crystal's structure, with its cell estimated from like compounds, by learned potentials and a fit to DFT's volumes"}, "values": {"band_gap_eV": 0.0, "band_gap_with_spin_orbit_eV": 0.0}, "ground_state": {"method": "r²SCAN", "program": "dft", "energy_above_hull_meV_per_atom": 9, "band_gap_eV": 0.0, "band_gap_with_spin_orbit_eV": 0.0, "magnetic_order": "none"}, "notes_on_the_results": {"notes": ["The valence and conduction bands overlap, by at least 0.11 eV.", "When HSE06 is made self-consistent with spin–orbit coupling, any gap is still under 0.05 eV."]}, "run_times": {"this_property": ["HSE06 single point (3 atoms, 6×6×6 k-mesh): 13 s on 16 vCPUs (Intel Xeon).", "HSE06+SOC single point (3 atoms, 6×6×6 k-mesh): 35 s on 16 vCPUs (Intel Xeon).", "Together these used 13 vCPU-minutes."]}}